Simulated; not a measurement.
{"material": "amorphous SiO₂/largely crystalline HfO₂ with an oxide layer of 75% Gd and 25% In", "family": "dipole layers between amorphous silica and largely crystalline hafnia", "design": {"dopant": "Gd", "codopant": "In", "share": 25}, "added_cations_1e14_per_cm2": {"Gd": 5.44, "In": 1.81}, "method": "Learned potentials made this structure. NEP89 quenched the two films, and PET-MAD relaxed them, and then, with every mass set to 25 u, melted the middle of the stack at 5000 K, held it at 3200 K for 4.5 ps, cooled it to 1400 K in 9 ps and then to 100 K, and relaxed it. r²SCAN in VASP at 420 eV (PAW, Γ point, dipole correction) then relaxed it for up to 12 steps, towards 0.12 eV/Å. Atoms tagged 0 stayed where the potentials put them, and those tagged 2 moved as one body. A threshold shift is the vacuum step of a blank, which is the same stack with a layer of HfO₂, less this stack's. The learned potential is poor for open 4f shells, so it melted Y in place of Gd, and only the DFT relaxation tells the two apart. There Gd is trivalent, with its 4f electrons held in the core, so their levels are left out of the gap. Our DFT code has no PAW file of Eu, Gd or Yb with 4f in the core, so VASP calculated these cells. The undoped ones are our DFT code's.", "check_against_measurements": "This method missed its check: for six elements, differences between mean shifts were 0.32 V off, where 0.25 was allowed and predicting no change gives 0.44. That supports a large change's direction, and not its size. The other quantities are unchecked. Measured with Gd alone, in other stacks: about −0.35 V from a cap of unknown dose, though +0.11 V without the gate's silicon overlayer (Caraveo-Frescas et al., Applied Physics Letters, 2012). No measured shift was compared for In.", "limits": "There is no silicon channel, gate metal or fixed charge, and the layer was put at the interface by hand. The potentials have no explicit long-range electrostatics. PET-MAD's energies favour large dipoles more than r²SCAN's do, so it probably exaggerates differences between layers. The slab's free faces can set its gap. The melt's height is fixed by an assumed volume for each oxide, which the added thickness mostly repeats.", "note": "This is one small glass. Its step scatters from glass to glass by 0.6 to 1.2 V, depending on the layer, so only the mean of many is a prediction. A state's shares are of its weight inside VASP's PAW spheres, and another division would give other shares.", "zero_of_the_shifts": "The blank only adds HfO₂ to HfO₂, which should shift nothing, yet its vacuum step lies 0.26 ± 0.05 V from that of the stack with no layer, for an unknown cause. So the zero of these shifts is unsure by about that much, and those from the blank were mostly more negative than the measured ones.", "threshold_shift_of_all_cells_V": {"mean": -0.324, "standard_error": 0.075, "cells": 127, "mean_from_the_stack_with_no_layer": -0.064}, "r2SCAN": {"vacuum_step_hafnia_less_silica_eV": -0.354, "slab_gap_eV": 4.064, "highest_filled_state_shares": {"O": 0.95, "Si": 0.0, "Hf": 0.05, "Gd": 0.0, "In": 0.0}, "lowest_empty_state_shares": {"O": 0.44, "Si": 0.1, "Hf": 0.05, "Gd": 0.13, "In": 0.29}, "threshold_shift_V": -1.591, "largest_force_left_eV_per_angstrom": 0.143, "dopants": {"Gd": {"effective_coordination_number": 5.31, "oxygen_bond_angstrom": 2.296, "share_of_its_oxygens_on_Si": 0.39, "share_of_its_oxygens_on_Hf": 0.57}, "In": {"effective_coordination_number": 5.28, "oxygen_bond_angstrom": 2.144, "share_of_its_oxygens_on_Si": 0.42, "share_of_its_oxygens_on_Hf": 0.58}}, "Si_O_Si_bridges": 40, "oxygens_on_one_Si": 15, "O_O_bonds": 0}, "structure_from_the_learned_potentials": {"cell_angstrom": [10.5, 10.5, 29.0], "elements": "O O O O O Si Si O Si Si Si Si O O O O O O Si O O O Si O Si Si O Si Si O O O O O O Si O O O O Si O O O O Si Si Si O O O Si Si Si O O O O O O O Si O O O Si O O Si Si O O Hf Hf O Hf Hf O Hf O O O O O Hf O O O O Hf O O Hf Hf Hf Hf Hf O Hf O O Hf Hf O O O O O O O O Hf O O Hf O Hf O O O O O Hf O O Hf O O O O O Hf O O O O Hf O Hf O O O Hf O Gd O O O O O O In Gd O In O O Gd Gd O O Gd Gd O", "tags": "11100010101011010011110001001100010111001110101101010011110111000111000021212112221112111112212111112221211122222222222121111112212221112112122211111111111111111111", "positions_angstrom": [[7.553, 0.435, 10.087], [1.128, 7.96, 9.608], [5.642, 1.699, 20.029], [3.056, 2.138, 5.168], [9.836, 2.84, 7.461], [6.588, 8.017, 8.418], [0.511, 9.083, 10.816], [6.633, 6.939, 7.214], [2.81, 8.231, 9.188], [5.746, 5.693, 6.726], [6.794, 0.166, 11.552], [9.728, 3.36, 5.907], [9.606, 9.46, 10.204], [5.356, 2.336, 14.908], [7.892, 8.933, 8.263], [1.654, 8.342, 14.944], [4.562, 0.267, 6.336], [6.863, 2.815, 7.401], [7.835, 6.585, 10.827], [1.399, 10.416, 10.92], [6.339, 1.536, 12.404], [6.66, 7.299, 9.896], [1.737, 2.535, 6.002], [1.404, 1.349, 7.078], [3.181, 6.99, 6.581], [0.201, 6.396, 9.756], [0.522, 5.616, 8.41], [4.098, 9.515, 7.202], [0.231, 2.133, 13.148], [4.605, 5.018, 11.748], [2.936, 9.624, 8.354], [5.341, 8.984, 8.091], [10.031, 4.957, 6.032], [9.866, 1.484, 11.875], [1.696, 6.51, 6.18], [0.767, 1.434, 10.997], [3.445, 8.271, 10.631], [2.615, 6.486, 12.84], [3.284, 7.019, 8.216], [5.412, 4.876, 8.087], [4.207, 6.116, 12.808], [0.59, 1.921, 9.503], [7.707, 4.991, 11.14], [1.871, 3.975, 6.77], [7.177, 3.529, 13.456], [6.883, 3.196, 5.806], [1.046, 6.697, 12.618], [6.711, 2.071, 14.051], [3.531, 8.483, 6.079], [7.731, 1.174, 14.922], [0.426, 2.668, 5.046], [5.757, 6.155, 15.336], [5.512, 3.273, 8.201], [0.095, 1.511, 8.034], [9.166, 6.771, 9.833], [8.156, 7.144, 12.306], [0.713, 5.869, 11.188], [0.682, 8.28, 12.189], [6.562, 4.777, 5.677], [4.991, 7.584, 12.58], [1.561, 2.333, 12.096], [8.571, 10.113, 9.117], [9.449, 0.382, 7.936], [4.343, 6.039, 6.001], [8.344, 2.953, 5.198], [4.355, 8.906, 11.843], [5.568, 2.803, 9.72], [4.055, 6.802, 18.258], [0.892, 5.282, 6.872], [4.426, 1.811, 5.959], [4.299, 2.592, 7.382], [5.72, 2.302, 5.111], [7.438, 1.836, 23.524], [0.383, 2.884, 19.869], [2.186, 0.692, 23.943], [0.58, 8.4, 19.732], [3.938, 1.843, 23.524], [5.654, 9.576, 20.246], [2.067, 0.473, 17.748], [2.182, 5.946, 23.951], [0.435, 3.096, 21.945], [9.186, 8.386, 23.893], [1.939, 6.358, 16.785], [1.038, 9.255, 17.906], [5.78, 5.547, 18.734], [5.69, 0.692, 23.947], [0.552, 4.136, 18.239], [7.393, 4.164, 18.302], [2.59, 3.382, 15.866], [7.434, 2.747, 19.721], [4.605, 5.621, 14.301], [0.433, 5.621, 22.137], [3.933, 7.096, 23.521], [2.057, 10.073, 14.232], [9.186, 9.754, 22.414], [2.283, 5.53, 18.57], [7.334, 8.336, 19.721], [5.763, 4.3, 20.299], [4.391, 3.219, 16.424], [2.159, 7.018, 19.91], [9.183, 5.944, 23.954], [0.435, 1.839, 23.524], [5.687, 9.757, 22.418], [4.148, 1.629, 17.688], [5.685, 5.948, 23.95], [2.226, 9.522, 20.331], [5.673, 7.08, 20.1], [2.125, 4.244, 20.319], [7.438, 0.371, 22.126], [5.685, 3.134, 23.898], [9.186, 3.131, 23.906], [2.185, 9.76, 22.415], [2.182, 8.387, 23.887], [0.434, 8.347, 21.934], [7.436, 7.093, 23.523], [0.434, 0.374, 22.128], [9.185, 4.503, 22.432], [7.445, 3.094, 21.945], [5.682, 8.388, 23.893], [8.94, 8.862, 15.661], [3.936, 8.348, 21.935], [9.247, 4.364, 20.232], [9.126, 5.293, 18.333], [10.351, 6.887, 18.547], [9.571, 5.211, 16.34], [5.617, 0.35, 18.543], [7.242, 6.208, 14.694], [7.44, 8.343, 21.937], [3.934, 5.62, 22.138], [2.0, 1.707, 19.39], [3.939, 0.374, 22.131], [5.685, 4.508, 22.429], [2.187, 3.133, 23.898], [7.142, 1.544, 17.953], [5.427, 7.733, 15.617], [9.235, 1.803, 19.707], [0.434, 7.095, 23.52], [0.078, 6.296, 13.817], [3.911, 8.205, 19.841], [9.184, 0.687, 23.944], [7.61, 6.68, 18.56], [7.437, 5.62, 22.137], [2.182, 4.506, 22.427], [3.937, 3.096, 21.942], [3.389, 8.076, 16.494], [5.424, 9.871, 11.136], [3.475, 9.718, 12.907], [0.632, 0.985, 14.198], [7.606, 9.818, 12.598], [7.133, 9.495, 18.084], [9.197, 9.116, 20.192], [6.1, 3.658, 11.476], [0.04, 7.292, 16.081], [2.902, 10.444, 15.919], [3.831, 2.81, 19.86], [3.945, 4.259, 18.312], [10.187, 3.42, 13.903], [8.651, 5.126, 13.436], [8.644, 0.313, 16.797], [5.571, 5.1, 16.557], [0.348, 1.365, 17.046], [0.503, 3.406, 16.082], [7.446, 8.413, 14.146], [3.91, 9.513, 18.214]]}, "structure_after_r2SCAN": {"cell_angstrom": [10.5, 10.5, 29.0], "elements": "O O O O O Si Si O Si Si Si Si O O O O O O Si O O O Si O Si Si O Si Si O O O O O O Si O O O O Si O O O O Si Si Si O O O Si Si Si O O O O O O O Si O O O Si O O Si Si O O Hf Hf O Hf Hf O Hf O O O O O Hf O O O O Hf O O Hf Hf Hf Hf Hf O Hf O O Hf Hf O O O O O O O O Hf O O Hf O Hf O O O O O Hf O O Hf O O O O O Hf O O O O Hf O Hf O O O Hf O Gd O O O O O O In Gd O In O O Gd Gd O O Gd Gd O", "tags": "11100010101011010011110001001100010111001110101101010011110111000111000021212112221112111112212111112221211122222222222121111112212221112112122211111111111111111111", "positions_angstrom": [[7.532, 0.496, 9.981], [1.107, 7.967, 9.554], [5.73, 1.649, 19.799], [3.056, 2.138, 5.168], [9.836, 2.84, 7.461], [6.588, 8.017, 8.418], [0.49, 9.079, 10.769], [6.633, 6.939, 7.214], [2.79, 8.23, 9.173], [5.746, 5.693, 6.726], [6.772, 0.19, 11.423], [9.728, 3.36, 5.907], [9.586, 9.478, 10.186], [5.402, 2.223, 14.782], [7.892, 8.933, 8.263], [1.669, 8.347, 14.74], [4.562, 0.267, 6.336], [6.863, 2.815, 7.401], [7.852, 6.584, 10.792], [1.414, 10.386, 10.833], [6.357, 1.543, 12.291], [6.663, 7.3, 9.885], [1.737, 2.535, 6.002], [1.404, 1.349, 7.078], [3.181, 6.99, 6.581], [0.204, 6.408, 9.736], [0.522, 5.616, 8.41], [4.098, 9.515, 7.202], [0.157, 2.034, 13.088], [4.636, 5.098, 11.511], [2.936, 9.624, 8.354], [5.341, 8.984, 8.091], [10.031, 4.957, 6.032], [9.854, 1.426, 11.768], [1.696, 6.51, 6.18], [0.795, 1.402, 10.95], [3.405, 8.285, 10.615], [2.685, 6.518, 12.729], [3.284, 7.019, 8.216], [5.412, 4.876, 8.087], [4.268, 6.156, 12.622], [0.637, 1.947, 9.476], [7.745, 4.984, 11.056], [1.871, 3.975, 6.77], [7.164, 3.536, 13.374], [6.883, 3.196, 5.806], [1.108, 6.705, 12.562], [6.754, 2.039, 13.916], [3.531, 8.483, 6.079], [7.822, 1.137, 14.715], [0.426, 2.668, 5.046], [5.794, 6.138, 15.166], [5.512, 3.273, 8.201], [0.095, 1.511, 8.034], [9.178, 6.807, 9.8], [8.19, 7.139, 12.264], [0.746, 5.87, 11.144], [0.682, 8.27, 12.127], [6.562, 4.777, 5.677], [5.046, 7.631, 12.456], [1.557, 2.234, 12.117], [8.562, 10.123, 9.094], [9.449, 0.382, 7.936], [4.343, 6.039, 6.001], [8.344, 2.953, 5.198], [4.368, 8.952, 11.763], [5.555, 2.781, 9.708], [4.091, 6.742, 18.047], [0.892, 5.282, 6.872], [4.426, 1.811, 5.959], [4.299, 2.592, 7.382], [5.72, 2.302, 5.111], [7.491, 1.799, 23.23], [0.417, 2.84, 19.589], [2.238, 0.656, 23.649], [0.624, 8.365, 19.478], [3.99, 1.806, 23.23], [5.711, 9.536, 19.979], [2.149, 0.395, 17.646], [2.235, 5.909, 23.657], [0.487, 3.059, 21.651], [9.238, 8.349, 23.599], [1.971, 6.262, 16.562], [1.079, 9.167, 17.621], [5.844, 5.533, 18.493], [5.742, 0.655, 23.653], [0.599, 4.151, 18.025], [7.436, 4.157, 18.043], [2.725, 3.361, 15.54], [7.475, 2.732, 19.446], [4.722, 5.588, 14.068], [0.485, 5.584, 21.843], [3.986, 7.059, 23.227], [2.051, 10.095, 14.113], [9.238, 9.717, 22.12], [2.341, 5.499, 18.367], [7.392, 8.317, 19.462], [5.814, 4.263, 20.021], [4.448, 3.171, 16.243], [2.209, 7.019, 19.658], [9.236, 5.907, 23.66], [0.487, 1.802, 23.23], [5.739, 9.72, 22.124], [4.144, 1.583, 17.51], [5.738, 5.911, 23.656], [2.267, 9.529, 20.003], [5.735, 7.062, 19.832], [2.157, 4.228, 20.052], [7.49, 0.334, 21.832], [5.737, 3.097, 23.604], [9.239, 3.094, 23.612], [2.237, 9.723, 22.121], [2.234, 8.35, 23.593], [0.487, 8.31, 21.64], [7.488, 7.056, 23.229], [0.487, 0.337, 21.834], [9.237, 4.466, 22.138], [7.497, 3.057, 21.651], [5.734, 8.352, 23.599], [9.017, 8.938, 15.501], [3.988, 8.311, 21.641], [9.279, 4.294, 19.965], [9.16, 5.26, 18.092], [10.369, 6.854, 18.352], [9.579, 5.187, 16.119], [5.671, 0.323, 18.306], [7.308, 6.242, 14.639], [7.492, 8.306, 21.643], [3.987, 5.583, 21.844], [2.048, 1.679, 19.234], [3.991, 0.337, 21.837], [5.738, 4.471, 22.135], [2.24, 3.097, 23.604], [7.105, 1.578, 17.661], [5.427, 7.708, 15.448], [9.264, 1.778, 19.301], [0.486, 7.058, 23.226], [0.178, 6.245, 13.76], [3.976, 8.169, 19.58], [9.236, 0.65, 23.65], [7.665, 6.662, 18.32], [7.49, 5.583, 21.843], [2.235, 4.47, 22.133], [3.99, 3.059, 21.648], [3.386, 8.039, 16.279], [5.39, 9.922, 10.996], [3.511, 9.766, 12.837], [0.52, 0.889, 14.149], [7.597, 9.795, 12.409], [7.196, 9.505, 17.857], [9.251, 9.111, 19.913], [6.118, 3.695, 11.421], [0.053, 7.328, 15.965], [2.913, 10.452, 15.765], [3.891, 2.746, 19.606], [3.984, 4.21, 18.078], [10.145, 3.35, 13.797], [8.711, 5.124, 13.418], [8.768, 0.376, 16.671], [5.584, 5.063, 16.357], [0.508, 1.394, 16.948], [0.639, 3.425, 15.894], [7.451, 8.48, 14.072], [3.987, 9.476, 17.979]]}, "run_times": ["melt and quench of 2 cells with the learned potential PET-MAD, 64 runs (164 atoms): 2,525 to 8,018 s each on 4 vCPUs (AMD EPYC, Intel Xeon).", "r²SCAN relaxation in VASP, 128 runs (164 atoms): 1,011 to 12,956 s each on 16 vCPUs (AMD EPYC, Intel Xeon).", "HSE06 single point in VASP, 4 runs (164 atoms): 1,352 to 2,880 s each on 16 vCPUs (AMD EPYC)."]}